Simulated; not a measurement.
{"material": "amorphous Sb₂₅Si₆Te₆₉", "family": "selector and phase-change alloys", "design": {"base": "Te", "second": "Sb", "second_percent": 25, "third": "Si", "third_percent": 6, "fourth": null, "fourth_percent": 0}, "nominal_atomic_percent": {"Sb": 25.0, "Si": 6.0, "Te": 69.0}, "method": "One cell of this glass, which learned potentials quenched from the melt and DFT then relaxed. One cell's values scatter about the glass's. The melts were cooled under a load, which was chosen to bring six trial glasses near their measured densities. So fast a quench leaves more disorder than a real glass has, and the composition may really crystallise or unmix. VASP then calculated the cells in r²SCAN+rVV10 at one k-point, without spin. A cell counts as relaxed if no force is over 0.15 eV/Å. A learned potential proposes how the ions follow a strain or a field, and directions in which it slides are pinned. That can leave one cell's modulus a fifth too high. The moduli are Voigt's averages, an upper bound. Neighbours are counted within 0.4 Å of the sum of their covalent radii but not across four-membered rings, and their means are over the atoms. The mean bond length averages each kind of bond's median. The formation energy is from the elements' crystals and molecules, whose runs had their own cutoff and k-meshes, with no correction. The electrons' responses are plain r²SCAN's. The spectrum is of independent electrons on a finer mesh, with the empty bands raised by HSE06's shift. Tauc's line is fitted where α is 100,000 to 400,000 per cm. The index is at 1550 nm, from that spectrum alone. The index leaves out the defects' absorption, below the Tauc gap or under 0.25 eV in r²SCAN. A nearly gapless cell's index can be a fifth from the others'.", "check_against_measurements": {"summary": "Against measurements on chalcogenide films and glasses, this method's mean error, and its root-mean-square error in a change, were: density 3% low and 4% (32 cases, and 1 with no value); Young's modulus 14% low and 20% (32 cases); index 7% high and 11% (18 cases); dielectric constant κ 4% high and 24% (8 cases, and 2 with no value); Tauc gap 22% low and 29% (27 cases). Over amorphous materials of all sorts, they were 1% high and 2% for 50 bond lengths, and 1% high and 13% for 53 coordination numbers. Between like materials the Tauc gap did no better than predicting no change. There were too few cases to judge dielectric constant κ. No formation energy or thermal conductivity was compared.", "properties": {"density": {"bar": "met", "least_change_taken_as_resolved": "10%"}, "Young's modulus": {"bar": "missed, with an error in a change of 20%, against a bar of 13% and 44% for predicting no change", "least_change_taken_as_resolved": "22%"}, "refractive index": {"bar": "missed, with an error in a change of 11%, against a bar of 3.5% and 22% for predicting no change", "least_change_taken_as_resolved": "13%"}, "mean bond length": {"bar": "missed, with an error in a change of 2.7% among films, against a bar of 2% and 22% for predicting no change", "least_change_taken_as_resolved": "4%"}, "mean coordination number": {"bar": "missed, with an error in a change of 13% (15% among films), against a bar of 10% and 69% for predicting no change", "least_change_taken_as_resolved": "17%"}}, "failed": {"Tauc gap, between like materials": "an error in a change of 29%, against a bar of 9% and 24% for predicting no change"}}, "atoms_in_the_cell": {"Sb": 26, "Si": 6, "Te": 71}, "density_g_per_cm3": 5.617, "youngs_modulus_gpa": 22.072, "mean_coordination": 2.66, "mean_bond_length_angstrom": 2.846, "formation_energy_ev_per_atom": 0.012, "bulk_modulus_gpa": 18.337, "shear_modulus_gpa": 8.493, "failures": [], "structure_from_the_learned_potential": {"cubic_cell_side_angstrom": 15.239, "positions_angstrom": {"Sb": [[0.709, 13.814, 9.219], [1.32, 6.016, 13.026], [12.305, 3.183, 10.521], [11.068, 11.142, 3.975], [6.19, 1.258, 6.001], [13.763, 9.564, 12.691], [13.152, 11.463, 0.364], [5.264, 6.828, 4.852], [2.766, 11.244, 6.075], [12.574, 4.502, 14.66], [7.871, 2.271, 14.215], [5.712, 8.656, 8.364], [9.764, 3.446, 7.197], [9.264, 7.772, 6.086], [4.537, 15.138, 12.694], [1.554, 12.056, 11.969], [7.736, 8.909, 11.472], [3.497, 5.714, 1.113], [5.182, 0.807, 1.785], [4.339, 10.612, 14.254], [7.213, 1.522, 9.958], [12.274, 7.795, 1.972], [7.854, 6.139, 13.604], [13.997, 4.54, 2.925], [7.413, 13.336, 15.234], [9.476, 14.132, 6.73]], "Si": [[3.067, 2.93, 4.2], [2.229, 0.054, 6.464], [2.359, 7.749, 7.414], [11.106, 10.901, 10.214], [0.16, 5.289, 9.658], [2.794, 14.52, 4.337]], "Te": [[13.626, 7.032, 4.424], [4.941, 2.343, 14.406], [7.858, 6.915, 9.394], [5.268, 14.098, 4.271], [13.855, 10.108, 2.707], [14.402, 6.729, 0.25], [7.979, 0.425, 1.599], [5.542, 3.132, 3.591], [10.956, 2.011, 13.679], [3.374, 13.885, 8.224], [7.078, 11.066, 9.696], [10.048, 14.115, 11.122], [1.952, 8.096, 0.982], [13.975, 5.837, 11.687], [12.68, 12.933, 9.837], [4.815, 8.357, 12.085], [6.983, 3.544, 7.906], [2.052, 5.145, 3.724], [0.878, 1.241, 10.735], [7.929, 5.593, 4.92], [10.778, 1.356, 8.887], [13.543, 1.163, 12.127], [1.652, 15.05, 13.049], [13.3, 14.314, 3.366], [11.135, 14.97, 15.212], [1.894, 1.125, 2.85], [2.226, 8.61, 5.045], [13.652, 12.481, 12.435], [2.95, 2.473, 6.707], [9.961, 11.524, 12.363], [10.491, 11.998, 1.166], [14.703, 13.764, 1.028], [7.663, 14.93, 12.531], [1.055, 9.138, 11.548], [9.659, 8.71, 3.427], [11.736, 6.247, 6.521], [1.298, 11.623, 14.727], [10.698, 6.674, 13.282], [5.796, 7.482, 1.872], [9.624, 10.786, 8.175], [14.424, 2.47, 0.598], [8.474, 12.248, 4.886], [4.496, 1.777, 10.379], [7.76, 4.765, 0.778], [14.987, 15.185, 6.886], [12.461, 8.856, 10.27], [2.44, 4.998, 10.608], [12.147, 9.894, 6.615], [3.006, 9.707, 8.923], [4.119, 9.755, 2.046], [1.515, 3.589, 14.652], [6.312, 9.358, 5.697], [8.26, 3.942, 11.848], [0.4, 11.076, 7.724], [6.995, 14.384, 8.116], [7.146, 10.1, 14.657], [11.264, 4.683, 1.913], [10.524, 5.556, 9.177], [4.435, 12.047, 11.632], [14.337, 3.259, 8.57], [1.56, 12.433, 3.745], [0.007, 6.989, 7.793], [4.547, 13.43, 0.133], [13.455, 12.349, 6.36], [13.09, 2.705, 4.874], [10.652, 9.059, 14.737], [4.661, 5.885, 13.375], [8.902, 1.191, 5.088], [7.198, 11.18, 2.007], [11.944, 1.341, 2.515], [4.211, 6.061, 7.644]]}}, "structure_relaxed_by_dft": {"cubic_cell_side_angstrom": 15.417, "positions_angstrom": {"Sb": [[0.66, 14.055, 9.385], [1.392, 6.147, 13.088], [12.369, 3.364, 10.572], [11.134, 11.283, 4.075], [6.147, 1.145, 6.142], [13.983, 9.576, 12.853], [13.252, 11.617, 0.42], [5.342, 7.039, 4.932], [2.684, 11.38, 6.143], [12.694, 4.668, 14.809], [7.982, 2.188, 14.528], [5.814, 8.724, 8.514], [9.594, 3.544, 7.248], [9.68, 7.643, 6.07], [4.499, 15.231, 12.797], [1.451, 12.269, 12.192], [7.877, 8.978, 11.788], [3.653, 5.694, 1.037], [5.314, 0.781, 1.807], [4.433, 10.845, 14.379], [7.307, 1.44, 10.139], [12.339, 7.94, 1.978], [8.004, 6.061, 13.792], [14.438, 4.811, 2.766], [7.473, 13.439, 0.057], [9.537, 14.269, 6.939]], "Si": [[3.131, 2.92, 4.157], [2.079, 0.055, 6.41], [2.403, 7.857, 7.449], [11.261, 11.039, 10.37], [0.229, 5.334, 9.733], [2.754, 14.667, 4.319]], "Te": [[13.714, 7.319, 4.54], [5.066, 2.336, 14.72], [7.699, 6.647, 10.054], [5.235, 14.189, 4.426], [14.064, 10.211, 2.696], [14.449, 6.918, 0.069], [8.122, 0.297, 1.734], [5.653, 3.054, 3.692], [11.085, 1.962, 13.968], [3.267, 14.139, 8.196], [7.095, 11.036, 9.966], [10.038, 14.265, 11.296], [1.979, 8.002, 0.886], [14.227, 5.934, 11.73], [12.749, 13.148, 10.121], [4.951, 8.453, 12.147], [6.9, 3.526, 8.102], [2.196, 5.172, 3.655], [0.77, 1.28, 10.886], [7.929, 5.688, 4.985], [10.808, 1.566, 8.939], [13.494, 1.377, 12.27], [1.586, 15.304, 13.223], [13.747, 14.583, 3.505], [11.629, 15.229, 0.172], [2.052, 1.111, 2.717], [2.211, 8.749, 5.078], [13.682, 12.504, 12.711], [2.849, 2.468, 6.641], [10.067, 11.649, 12.53], [10.649, 12.167, 1.287], [14.949, 13.847, 1.039], [7.622, 15.05, 12.68], [1.108, 9.347, 11.604], [9.777, 8.861, 3.414], [11.798, 5.701, 5.692], [1.38, 11.722, 14.973], [10.83, 6.795, 13.42], [5.878, 7.662, 1.915], [9.735, 10.818, 8.355], [14.676, 2.661, 0.682], [8.603, 12.459, 4.986], [4.567, 1.712, 10.542], [7.978, 4.711, 0.802], [15.042, 15.269, 6.983], [12.606, 8.965, 10.463], [2.525, 5.08, 10.696], [12.112, 9.957, 6.81], [3.124, 9.889, 8.893], [4.06, 9.782, 1.821], [1.655, 3.815, 14.821], [6.457, 9.505, 5.857], [8.472, 3.795, 12.134], [0.359, 11.199, 7.842], [7.024, 14.461, 8.22], [7.231, 10.201, 14.897], [11.556, 4.851, 1.993], [10.169, 6.107, 8.901], [4.282, 12.404, 11.618], [14.495, 3.311, 8.698], [1.526, 12.56, 3.714], [0.073, 6.978, 7.819], [4.607, 13.572, 0.182], [13.596, 12.328, 6.475], [13.958, 2.902, 4.82], [10.849, 9.252, 14.787], [4.764, 6.007, 13.448], [8.911, 1.181, 5.29], [7.279, 11.341, 2.041], [12.475, 1.52, 2.666], [4.246, 6.145, 7.647]]}}, "run_times": ["melt and quench on a learned NEP in LAMMPS, and an anneal on PET-MAD-S 1.6, 6 runs (97 to 103 atoms): 1,177 to 1,437 s each on 4 vCPUs (AMD EPYC).", "r²SCAN+rVV10 relaxation in VASP, 6 runs (97 to 103 atoms): 725 to 3,790 s each on 16 vCPUs (AMD EPYC, Intel Xeon).", "a step, with no result, 4 runs: 98 to 10,563 s each on 16 vCPUs (AMD EPYC, Intel Xeon).", "r²SCAN+rVV10 elastic constants in VASP, 6 runs (97 to 103 atoms): 981 to 2,260 s each on 16 vCPUs (AMD EPYC, Intel Xeon).", "HSE06 levels in VASP, 4 runs (97 to 103 atoms): 181 to 320 s each on 16 vCPUs (AMD EPYC, Intel Xeon).", "r²SCAN optical spectrum in VASP, 4 runs (97 to 103 atoms): 741 to 1,061 s each on 16 vCPUs (AMD EPYC, Intel Xeon)."]}